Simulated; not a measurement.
{"formula": "Na2BaCoV2O8", "space_group": "P-3", "property": "infrared spectrum", "method": {"name": "r²SCAN+U (U = 2.3 eV on Co and 1 eV on V), from the harmonic vibrations at Γ and the Born charges, with those charges from Berry phases, and with the electronic permittivity in HSE06", "program": "dft", "known_error": "In our tests of r²SCAN on 200 measured infrared and Raman lines of 41 crystals, half of the frequencies were within 1.6% and nine in ten within 7%, soft ones worst, but no intensity was compared with a measurement; none of those tests was on a magnet."}, "notes": ["In our tests HSE06's electronic permittivity was 5% below the measured one in MnO, and 7 to 25% below PBEsol+U's in four oxides.", "By symmetry, the optical modes are 6Ag + 6Eg, seen in Raman spectra alone; and 7Au + 7Eu, seen in infrared spectra alone.", "Only a few kinds of bond are examined in naming a mode's motion, so it may also stretch others.", "The magnetic order has less symmetry than the atoms, and the modes are averaged over its domains, so any splitting that it causes is left out.", "The lines are at their harmonic, transverse frequencies. Stability away from Γ wasn't calculated. Intensities are areas, averaged over directions and for a mole of the formula as it's written. A relative one has the largest as 100, and is null where symmetry forbids the line. Brackets give the direction of the field that is absorbed. Only the main shares of the kinetic energy are given.", "The remaining notes are on the crystal's structure and ground state.", "In our tests on oxides, the gap in r²SCAN with a U missed measured ones by 0.5 eV on average, and was about as often too wide as too narrow.", "r²SCAN+U can choose the wrong magnetic order, or give one to a crystal that really has none.", "With a U, an order of the d orbitals can distort a crystal far more than it really does."], "caution": "The crystal's structure or ground state is in some doubt; see the notes after the results.", "structure": {"cell": {"a": 5.519, "c": 7.058}, "sites": [["Na", "2d", "1/3", "2/3", 0.3329], ["Ba", "1a", 0, 0, 0], ["Co", "1b", 0, 0, 0.5], ["V", "2d", "1/3", "2/3", 0.7634], ["O", "2d", "1/3", "2/3", 0.002], ["O", "6g", 0.1017, 0.3381, 0.6792]], "relaxed_in": "r²SCAN+U (U = 2.3 eV on Co and 1 eV on V)", "starting_structure": "a measured one from the Crystallography Open Database"}, "values": {"infrared_active_lines": 14, "strongest_line_cm-1": 803, "its_intensity_km_per_mol": 4905, "total_intensity_km_per_mol": 8917, "highest_polar_longitudinal_frequency_cm-1": 953, "lines": [{"frequency_cm-1": 65, "symmetry": "Eu (⊥ c)", "relative_intensity": 3, "raman_active": false, "kinetic_energy": "Ba 58%, O 30%"}, {"frequency_cm-1": 96, "symmetry": "Eg", "relative_intensity": null, "raman_active": true, "kinetic_energy": "O 58%, Na 21%, V 21%"}, {"frequency_cm-1": 140, "symmetry": "Ag", "relative_intensity": null, "raman_active": true, "kinetic_energy": "Na 48%, O 29%, V 22%"}, {"frequency_cm-1": 142, "symmetry": "Au (∥ c)", "relative_intensity": 1, "raman_active": false, "kinetic_energy": "Ba 66%"}, {"frequency_cm-1": 153, "symmetry": "Eu (⊥ c)", "relative_intensity": 0, "raman_active": false, "kinetic_energy": "O 76%", "motion": "turns VO₄ groups"}, {"frequency_cm-1": 170, "symmetry": "Eg", "relative_intensity": null, "raman_active": true, "kinetic_energy": "O 75%, V 15%", "motion": "turns VO₄ groups"}, {"frequency_cm-1": 176, "symmetry": "Au (∥ c)", "relative_intensity": 3, "raman_active": false, "kinetic_energy": "Na 63%, Co 19%"}, {"frequency_cm-1": 183, "symmetry": "Ag", "relative_intensity": null, "raman_active": true, "kinetic_energy": "O 58%, Na 40%"}, {"frequency_cm-1": 185, "symmetry": "Eu (⊥ c)", "relative_intensity": 9, "raman_active": false, "kinetic_energy": "Na 84%"}, {"frequency_cm-1": 201, "symmetry": "Eg", "relative_intensity": null, "raman_active": true, "kinetic_energy": "Na 69%, O 23%"}, {"frequency_cm-1": 203, "symmetry": "Au (∥ c)", "relative_intensity": 2, "raman_active": false, "kinetic_energy": "O 83%", "motion": "turns VO₄ groups"}, {"frequency_cm-1": 219, "symmetry": "Eu (⊥ c)", "relative_intensity": 13, "raman_active": false, "kinetic_energy": "Co 68%, O 23%"}, {"frequency_cm-1": 241, "symmetry": "Ag", "relative_intensity": null, "raman_active": true, "kinetic_energy": "O 60%, V 32%", "motion": "shifts VO₄ groups"}, {"frequency_cm-1": 264, "symmetry": "Au (∥ c)", "relative_intensity": 6, "raman_active": false, "kinetic_energy": "Co 62%, O 23%", "motion": "stretches Co–O"}, {"frequency_cm-1": 339, "symmetry": "Eu (⊥ c)", "relative_intensity": 0, "raman_active": false, "kinetic_energy": "O 92%", "motion": "bends VO₄ groups"}, {"frequency_cm-1": 350, "symmetry": "Eg", "relative_intensity": null, "raman_active": true, "kinetic_energy": "O 95%", "motion": "bends VO₄ groups"}, {"frequency_cm-1": 385, "symmetry": "Au (∥ c)", "relative_intensity": 3, "raman_active": false, "kinetic_energy": "O 74%, V 23%", "motion": "bends VO₄ groups"}, {"frequency_cm-1": 395, "symmetry": "Eu (⊥ c)", "relative_intensity": 3, "raman_active": false, "kinetic_energy": "O 75%, V 24%", "motion": "bends VO₄ groups"}, {"frequency_cm-1": 399, "symmetry": "Eg", "relative_intensity": null, "raman_active": true, "kinetic_energy": "O 84%, V 16%", "motion": "bends VO₄ groups"}, {"frequency_cm-1": 403, "symmetry": "Ag", "relative_intensity": null, "raman_active": true, "kinetic_energy": "O 86%", "motion": "bends VO₄ groups"}, {"frequency_cm-1": 775, "symmetry": "Eg", "relative_intensity": null, "raman_active": true, "kinetic_energy": "O 65%, V 35%", "motion": "stretches V–O antisymmetrically"}, {"frequency_cm-1": 803, "symmetry": "Eu (⊥ c)", "relative_intensity": 100, "raman_active": false, "kinetic_energy": "O 67%, V 32%", "motion": "stretches V–O antisymmetrically"}, {"frequency_cm-1": 846, "symmetry": "Au (∥ c)", "relative_intensity": 24, "raman_active": false, "kinetic_energy": "O 82%, V 18%", "motion": "stretches V–O"}, {"frequency_cm-1": 872, "symmetry": "Ag", "relative_intensity": null, "raman_active": true, "kinetic_energy": "O 99%", "motion": "stretches V–O symmetrically"}, {"frequency_cm-1": 889, "symmetry": "Au (∥ c)", "relative_intensity": 14, "raman_active": false, "kinetic_energy": "O 86%", "motion": "stretches V–O"}, {"frequency_cm-1": 905, "symmetry": "Ag", "relative_intensity": null, "raman_active": true, "kinetic_energy": "O 67%, V 33%", "motion": "stretches V–O antisymmetrically"}]}, "ground_state": {"method": "r²SCAN+U", "program": "dft", "energy_above_hull_meV_per_atom": 0, "magnetic_order": "ferromagnetic", "kind_of_order_is_decided_in_this_method": false}, "notes_on_the_results": {"notes": ["The Born charges, as means over directions and each element's atoms, are 1.16 for Na, 2.73 for Ba, 2.73 for Co, 3.45 for V and −1.84 for O. A line's dipole needn't follow from the mean Born charges, since their principal values run from −3.52 to −0.98 for O.", "The remaining notes are on the crystal's structure and ground state.", "The crystal's relaxation began in space group P-3m1 with 14 atoms in the primitive cell, and didn't keep that symmetry.", "The magnetic order is undecided, since the lowest states are too close to rank with confidence.", "The gap depends on the order: in r²SCAN+U and on the same k-points, another state, with opposed spins and no net moment, has a gap that is 0.06 eV wider."]}, "run_times": {"this_property": ["r²SCAN+U finite-difference Γ-point phonons with their ground state (14 atoms, 48 k-points, spin-polarised): 9.5 min on 16 vCPUs (Intel Xeon).", "r²SCAN+U single point with Berry-phase polarisation, 43 runs (14 atoms, 4×4×4 k-mesh, spin-polarised): 10 to 41 s each on 16 vCPUs, summing to 17 min.", "HSE06 single point (14 atoms, 18 k-points, spin-polarised): 3.8 min on 16 vCPUs (Intel Xeon).", "HSE06 DFPT permittivity and Born charges with their ground state (14 atoms, 18 k-points, further k-points of its own for the field's response, spin-polarised): 4.1 min on 16 vCPUs (Intel Xeon).", "Together these used 9.3 vCPU-hours."]}}